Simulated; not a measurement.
{"formula": "Sr2Rh2Cu3", "space_group": "C2/m", "property": "optical response and colour of a metal", "method": {"name": "r²SCAN", "program": "dft", "known_error": "In our tests on 21 metals, its reflectance near 633 nm missed the measured one by 4 percentage points in the median, but by 19 to 28 in copper, TiN and AuAl₂, and in an earlier test by 38 in VN."}, "notes": ["The spectrum is that of independent particles, without local fields or spin–orbit coupling. The free electrons' damping isn't calculated, but taken as 0.1 eV. The transitions between bands are smeared by 0.1 eV, and their lifetimes, which would smooth peaks and dips, are left out.", "A reflectance is a flat surface's at normal incidence, and the colour is that of its mirror reflection in daylight. They and ε are means over polarisations. The film is free-standing and has that mean ε, and the sunlight is AM1.5G. The sphere is far smaller than the wavelength, and a value for a range is a mean over photon energy.", "r²SCAN puts the filled d bands of Cu too high, so any transitions from them begin too low, in a true metal by some tenths of an eV.", "The lowest plasmon is taken as the first energy at which ε₁ rises through zero with an ε₂ under 2, or under 5 if that zero is sharp. The strongest peak of energy loss can lie far higher."], "structure": {"cell": {"a": 10.619, "b": 4.2, "c": 7.1, "beta": 118.68}, "sites": [["Sr", "4i", 0.3606, 0, 0.2347], ["Rh", "4i", 0.3788, 0, 0.7974], ["Cu", "2a", 0, 0, 0], ["Cu", "4i", 0.1673, 0, 0.4222]], "relaxed_in": "r²SCAN", "starting_structure": "a calculated one from the Alexandria database"}, "values": {"unscreened_plasma_energy_of_free_electrons_eV": 3.35, "least_unscreened_plasma_energy_over_polarisations_eV": 2.69, "polarisation_of_plasmon_and_onset": "in the direction in which the crystal conducts best", "lowest_plasmon_eV": 7.06, "interband_onset_eV": null, "reflectance_percent": {"450 nm": 50, "550 nm": 52, "633 nm": 56, "650 nm": 57}, "permittivity_at_633_nm": {"ε1": -4.1, "ε2": 14}, "interband_ε2": {"0.5 eV": 39, "0.75 eV": 34, "1 eV": 33, "1.25 eV": 29, "1.5 eV": 22, "2 eV": 14, "3 eV": 9.0, "5 eV": 4.4}, "plasmonic_quality_−ε1/ε2_at_633_nm": 0.29, "colour_CIELAB": {"L*": 78, "a*": 1, "b*": 3, "C*": 3}, "sunlight_absorbed_by_an_opaque_piece_percent": 44, "daylight_through_a_10_nm_film_percent": 34, "width_of_hyperbolic_range_eV": 0.0, "absorption_of_a_small_sphere_in_water_um2_per_um3": {"400 to 700 nm": 18, "700 to 1350 nm": 4.2}, "mean_interband_ε2_from_800_to_2500_nm": 31}, "ground_state": {"method": "r²SCAN", "program": "dft", "energy_above_hull_meV_per_atom": 32, "magnetic_order": "none"}, "notes_on_the_results": {"notes": ["The free electrons' plasma energy is 3.35 eV (3.9 along b, 3.3 at 44° from c and 2.7 at 15° from a). The plasmon is given for light polarised in the direction in which the crystal conducts best. With the transitions between bands, the lowest plasmon lies at 7.06 eV, where that polarisation's ε₁ rises through zero and ε₂, with the free electrons' part, is 1.6.", "For light polarised in the direction in which the crystal conducts best, the ε₂ of the transitions between bands is already over 1 at 0.3 eV, the lowest energy that is looked at, so no onset is given. A clear window, in which it stays under 1 just above the plasmon, is looked for only where the plasmon lies under 5 eV.", "At 633 nm, by axis, ε is −11 + 17i at 47° from c, −9.8 + 15i along b and 8.3 + 10i at 19° from a. Depending on the polarisation, the reflectance runs from 37 to 66%, a contrast of 29 points.", "The absorption of a small sphere of it in water has no strong, clear peak between 0.5 and 5 eV, but rises to 111 μm² per μm³ by 5 eV. The sphere's plasmon needs ε₁ near −3.5 and a small ε₂.", "From 0.67 eV to 4.26 eV, ε₁ is negative for one polarisation and positive for another, and that is the widest of several such stretches. But to count as hyperbolic it has to be larger in size than ε₂ in both, and no such range is 0.05 eV wide. Within that stretch it comes nearest at 1.72 eV, where ε is −13 + 18i along b and 11 + 11i at 13° from a."]}, "run_times": {"this_property": ["r²SCAN single point with independent-particle optics (7 atoms, 450 k-points, 117 bands, k·p interpolation between the k-points): 2.5 min on 4 vCPUs (AMD EPYC)."]}}